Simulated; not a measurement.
{"formula": "SrLa2Ni", "space_group": "C2/m", "property": "magnetic ground state among collinear orders", "method": {"name": "r²SCAN", "program": "dft", "known_error": "On metals of V to Ni other than oxides and halides in our tests, it told rightly whether a magnet has a net moment or is an antiferromagnet in 82 of 96, made strong magnets' net moments 14% too large on average, and gave moments to 13 of 22 that have no magnetic order. Its competing phases and elements may have used any of our builds. Put on one zero, their energies agreed within 0.13 meV per atom in nine of ten, but about one magnetic run in fifty ended in another state."}, "caution": "Some of these results are doubtful; see the notes after them.", "values": {"magnetic_order": "none", "kind_of_order_is_decided_in_this_method": true, "net_moment_μB_per_formula_unit": 0.0, "list_of_orders": [{"order": "another order", "energy_meV_per_magnetic_atom": -44}, {"order": "parallel spins", "energy_meV_per_magnetic_atom": 0}, {"order": "no moments", "energy_meV_per_magnetic_atom": 17.6}]}, "structure": {"cell": {"a": 7.182, "b": 4.059, "c": 10.507, "beta": 98.96}, "sites": [["Sr", "2a", 0, 0, 0], ["La", "4i", 0.2414, 0, 0.6504], ["Ni", "2d", 0, 0.5, 0.5]], "relaxed_in": "r²SCAN", "starting_structure": "a calculated one from the Alexandria database"}, "ground_state": {"method": "r²SCAN", "program": "dft", "energy_above_hull_meV_per_atom": 76}, "notes_on_the_results": {"notes": ["By their coarse meshes of k-points, the list's energies can be several meV off.", "The crystal's relaxation began in space group R-3m with 4 atoms in the primitive cell, and didn't keep that symmetry.", "No moments are counted, by the atomic spheres and the net moment, but the run that gives the ground state's energy is spin-polarised, which the real crystal may not be. Its spin density's absolute value adds up to 0.34 μB per atom. Other results here may be for a state without spin.", "This is the lowest state found from seven collinear starts. The list's distances and energies, per Ni, are from rougher runs with fewer k-points, on the structure relaxed from parallel spins. With the two compared states relaxed and with the full k-points, this state lies 61 meV per Ni below parallel spins."]}}